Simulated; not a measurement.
{"what": "The least recoil energy that knocks ZnCl off a surface, as in sputtering and in the ion step of plasma atomic layer etching", "surface": "a rearranged form of amorphous InGaZnO₄ with OH, then modified (added HCl: 4 in the cell, or 3.4 per nm²)", "kick": "It's given to the group ZnCl, led by its Zn, along the outward normal. All its atoms get the same velocity, whereas a real collision usually hits one. Of a recoil of the Zn alone, only 65% would be the motion of the group as a whole, so its threshold could be quite different.", "series": "Other records change the material, its ending, the modifier, its coverage, the kicked atoms or the angle.", "method": "Born–Oppenheimer molecular dynamics in plane-wave PAW DFT, with r²SCAN in VASP, a cutoff of 400 eV and no dipole correction. It has Γ alone, Gaussian smearing of 0.08 eV, whose free energy it follows, and the PAW files Cl, Ga_d, H, In_d, O and Zn.", "search": "The kicked atoms are given one common velocity, and the rest start still, at 0 K. Velocity Verlet moves them on VASP's forces, with no thermostat and a time step that keeps each move under about 0.1 Å. As bonds stretch, the electrons are solved again from spin-polarised starts, and a lower state is taken. A trial near the threshold then goes back to about where that state became the lower. The energy that it still gains is added to the outward motion of the kicked atoms and their ligands. A trial ends once the leading atom has turned back, or has come clear, with whatever it carries, by 2.5 Å more than the covalent radii's sum and at least 4 Å, or by 0.8 Å less once it's over the whole slab and pulled by under 0.2 eV/Å. One that does neither in 1.6 ps or 700 steps, or that nears the slab's next image, counts as not leaving. One that is clear counts as leaving if it has energy to spare. That is its kinetic energy along the normal, less the binding that remains and the numerical drift of the total energy, of which a hot molecule, or one with atoms that weren't kicked, is charged only its rise's share. The binding comes from the slab and the fragment calculated apart, each neutral and as it stands. Kicks are tried until one that takes it off and one that doesn't lie within 6%. That assumes that a stronger kick never does less, which can fail where the atom runs into others or can take them with it. Where that seemed likely, a weaker kick was tried too.", "limits": "This is one site and one direction, and counts only the first flight. What leaves is taken to be neutral, and the electrons stay in their lowest state that was found. Their total spin is free to change, which a real flight may be too quick for, and would then cost more. There are no vibrations, which would spread the threshold, and no spin–orbit coupling, which would lower it for a heavy open-shell atom. It isn't the ion energy at which sputtering begins, since an ion passes on only part of its energy, and that has to be turned outwards.", "check_against_measurements": "Three thresholds in r²SCAN were checked against electron-beam damage. A threshold's largest part is the energy to free an atom, which was checked by 24 elements' cohesive energies, without zero-point or spin–orbit terms. In r²SCAN those are a mean of 0.36 eV (6%) off, and the differences between elements 0.51 eV (25%), of which 94% have the right sign. The three thresholds meet the marks that were set beforehand, and those differences miss theirs, of 20%. Neither check has a surface of this sort, so it's unchecked.", "slab": "Ga₁₂In₁₂Zn₁₂Cl₄H₁₈O₅₅, over 116 Å². The slab was cut from a glass that the learned potential PET-MAD-S 1.6 quenched from the melt, and that r²SCAN+rVV10 relaxed to zero stress. Its lower part is held, and carries three split water molecules. That potential placed the water, and annealed the slab, and r²SCAN+rVV10 then chose among several forms. This is one patch of 1.2 nm² of one glass, whose sites differ from each other and from other patches'. All that, and any count in its name, describes the surface as it was first made. A further search with nothing added, on learned potentials and then in DFT, found a rearranged form, which is the start here. Its energy against the first, in eV a cell, is -0.44 in r²SCAN+rVV10, -0.20 in RPBE and -0.43 in rev-vdW-DF2. Back bonds broken: 3 Ga–O, 2 In–O and 1 Zn–O. New ones: 2 In–O, 1 Ga–O and 1 Zn–O. A real surface needn't have this form. The modified layer is the lowest, in r²SCAN+rVV10 in our DFT code, of those that learned potentials proposed after 5,724 trial structures. A plasma leaves a layer that is less ordered, and often thicker. Its lattice is r²SCAN+rVV10's, from our DFT code. Its free atoms were relaxed in r²SCAN in VASP, to a largest force of 0.03 eV/Å.", "threshold_in_r²SCAN": {"eV": 4.98, "between_eV": [4.955, 5.227], "found": "where the spare energy vanishes, by interpolation", "the_Zn_leaves_just_above_it_as": "ZnCl(OH)"}, "the_kicked_atoms": {"about": "In r²SCAN, before the kick. Bonds are judged by distance, up to 1.25 times the covalent radii's sum, but none is counted between a compound's cations, and only one for an H on a non-metal. Bader's charges scatter by about 0.1 e between like atoms.", "kicked_mass_Da": 100.8, "depth_of_the_Zn_under_the_highest_atom_Å": 1.08, "bonds_to_the_rest_Å": {"Zn–O": [1.9, 1.91]}, "bonds_within_the_group_Å": {"Zn–Cl": [2.18]}, "Bader_charges_e": {"the_kicked_Zn": 1.24, "the_whole_group": 0.58, "mean_of_the_atoms_that_hold_it": {"O": -1.28}}, "the_slab's_gap_on_these_k_points_eV": 2.31}, "frozen_removal_energy": {"about": "The energy to take the kicked atoms far away with every atom frozen, theirs and the slab's, as single points on the r²SCAN structure. The slab and the free atoms are each neutral, and each the lowest that a few starting spins led to. The other methods start from r²SCAN's electronic states, and only rVV10 has long-range dispersion. Nothing relaxes, so it's more than a desorption energy.", "eV": {"r²SCAN": 6.15, "r²SCAN+rVV10": 6.41, "PBEsol": 5.96, "RPBE": 4.82, "HSE06": 6.26}, "the_methods": "agree that it costs energy", "spread_eV": 1.59, "spread_%_of_r²SCAN's": 25.8, "moments_in_r²SCAN_μB": {"free ZnCl": 1, "the slab that is left": 1.0}}, "trials_in_r²SCAN": [{"kick_eV": 4.955, "outcome": "ZnCl(OH) comes clear, but would fall back", "after_fs": 333, "steps_calculated": 222, "highest_rise_of_the_group's_centre_Å": 3.48, "kinetic_energy_along_the_normal_eV": 0.15, "binding_that_remains_eV": 0.15, "spare_eV": -0.02, "drift_of_the_total_energy_%_of_the_kick": 3.3}, {"kick_eV": 5.227, "outcome": "ZnCl(OH) leaves", "after_fs": 306, "steps_calculated": 204, "highest_rise_of_the_group's_centre_Å": 3.92, "binding_that_remains_eV": 0.13, "spare_eV": 0.23, "drift_of_the_total_energy_%_of_the_kick": 3.1}, {"kick_eV": 5.585, "outcome": "ZnCl(OH) leaves", "after_fs": 285, "steps_calculated": 190, "highest_rise_of_the_group's_centre_Å": 4.33, "kinetic_energy_along_the_normal_eV": 0.72, "binding_that_remains_eV": 0.13, "spare_eV": 0.56, "drift_of_the_total_energy_%_of_the_kick": 2.8}, {"kick_eV": 8.916, "outcome": "ZnCl(OH) leaves", "after_fs": 199, "steps_calculated": 133, "highest_rise_of_the_group's_centre_Å": 5.64, "kinetic_energy_along_the_normal_eV": 3.7, "binding_that_remains_eV": 0.03, "spare_eV": 3.57, "drift_of_the_total_energy_%_of_the_kick": 2.2}], "the_slowest_flight_that_left": {"about": "In r²SCAN, after the kick of 5.227 eV. The rise, the kinetic energy and the pull are along the normal, for the centre of mass of the kicked atoms with any ligands that hung on them, less any that have broken away. Their moment is that within the PAW spheres, which hold only part of it.", "columns": ["fs", "rise_Å", "kinetic_energy_eV", "the_cell's_potential_energy_eV", "pull_back_eV_per_Å", "moment_μB"], "rows": [[16.3, 0.5, 4.64, 0.53, 1.99, 0.0], [34.3, 1.01, 3.42, 1.52, 2.77, 0.0], [56.8, 1.51, 2.03, 2.38, 2.44, 0.0], [85.3, 2.01, 1.34, 2.95, 0.41, 0.0], [121.3, 2.52, 0.69, 3.07, 1.28, 0.0], [167.8, 3.0, 0.41, 3.13, 1.23, 0.0], [227.8, 3.5, 0.2, 3.27, 0.31, 0.0]], "hardest_pull_eV_per_Å": 2.88, "at_a_rise_of_Å": 1.19, "as_ZnCl(OH)_comes_clear": {"angle_from_the_normal_deg": 43, "kinetic_energy_of_its_sideways_motion_eV": 0.35, "kinetic_energy_of_its_rotation_and_vibration_eV": 0.57, "kinetic_energy_of_the_slab_eV": 0.49, "largest_move_of_an_atom_of_the_slab_Å": 0.68}}, "tests_of_the_method": {"The frozen removal energy in r²SCAN on a shifted 2×2 mesh": {"eV": 6.16, "difference_eV": 0.0, "difference_%": 0.0}}, "structure": {"about": "In Å, with atoms counted from 0.", "cell": [[10.829, 0.0, 0.0], [0.318, 10.751, 0.0], [0.0, 0.0, 26.6]], "symbols": ["O", "O", "Zn", "Zn", "O", "In", "In", "O", "O", "O", "Zn", "O", "O", "In", "Ga", "Ga", "O", "O", "O", "O", "O", "Zn", "O", "In", "In", "O", "O", "O", "O", "In", "O", "In", "Zn", "O", "Ga", "Zn", "In", "O", "Zn", "O", "O", "H", "H", "O", "H", "H", "O", "H", "H", "In", "O", "O", "O", "O", "Ga", "O", "O", "Zn", "O", "O", "Ga", "O", "O", "O", "Ga", "Ga", "In", "Zn", "In", "In", "Ga", "O", "Ga", "O", "Zn", "O", "Ga", "O", "H", "O", "H", "O", "O", "O", "O", "H", "O", "O", "H", "Cl", "Cl", "H", "H", "H", "H", "Zn", "O", "O", "O", "Zn", "O", "O", "O", "Ga", "Ga", "O", "O", "H", "Cl", "H", "Cl", "H", "H"], "positions": [[8.868, 9.608, 3.05], [4.489, 2.702, 5.114], [3.717, 7.121, 3.902], [6.086, 3.032, 4.03], [6.423, 4.947, 3.963], [3.377, 4.463, 5.578], [2.622, 1.39, 5.402], [1.716, 3.176, 5.243], [3.888, 10.652, 4.162], [0.259, 7.92, 5.051], [0.766, 6.134, 4.088], [2.601, 5.678, 4.016], [10.501, 5.272, 5.447], [7.698, 0.346, 4.124], [4.83, 9.322, 5.173], [9.493, 8.29, 4.071], [5.386, 7.717, 4.442], [3.435, 8.628, 6.243], [8.09, 4.944, 6.619], [6.345, 10.305, 5.376], [8.415, 7.617, 5.45], [1.709, 9.127, 5.236], [9.246, 10.39, 5.787], [6.727, 6.307, 5.645], [10.23, 7.105, 6.838], [7.258, 2.042, 5.269], [2.184, 5.177, 7.183], [3.678, 0.929, 7.12], [9.913, 2.411, 6.734], [0.573, 3.853, 6.89], [4.987, 5.459, 6.582], [7.68, 9.351, 6.783], [4.381, 7.154, 7.381], [0.994, 0.127, 5.881], [10.218, 0.599, 6.681], [8.079, 2.971, 6.749], [5.629, 1.426, 6.6], [6.286, 7.765, 7.385], [2.419, 8.978, 7.968], [6.467, 2.804, 7.964], [10.09, 6.826, 2.95], [9.985, 6.903, 2.0], [9.552, 5.044, 5.396], [6.706, 1.677, 2.732], [6.159, 1.301, 2.038], [6.772, 5.285, 3.134], [2.513, 8.651, 3.381], [1.832, 8.44, 2.737], [3.297, 10.146, 3.561], [2.369, 5.48, 9.229], [0.564, 8.507, 7.834], [3.378, 7.436, 8.968], [10.364, 5.398, 8.198], [7.062, 5.673, 9.146], [10.217, 9.327, 9.001], [8.782, 8.268, 8.312], [6.539, 0.092, 8.087], [5.671, 4.581, 8.238], [2.455, 10.354, 9.306], [1.444, 2.344, 8.276], [2.815, 1.186, 8.712], [9.832, 0.358, 8.53], [4.073, 1.6, 10.087], [8.717, 3.078, 9.51], [8.67, 4.879, 8.676], [7.132, 7.542, 9.116], [7.121, 1.503, 9.547], [4.138, 8.257, 10.665], [1.478, 2.586, 12.396], [10.657, 2.223, 9.576], [4.561, 3.312, 10.776], [0.156, 1.172, 11.334], [7.943, 3.855, 11.484], [0.929, 3.86, 10.611], [1.633, 10.275, 11.126], [6.374, 3.023, 10.938], [0.1, 5.381, 11.538], [3.491, 3.504, 12.294], [3.535, 4.442, 12.56], [1.245, 6.518, 10.609], [1.673, 7.317, 11.055], [8.765, 2.536, 12.525], [13.253, 8.558, 11.664], [0.443, 4.397, 13.112], [2.732, 0.807, 11.983], [3.241, 0.453, 12.725], [4.108, 4.36, 9.368], [5.201, 9.5, 12.155], [3.944, 11.872, 10.921], [12.576, 7.773, 14.758], [1.118, 1.755, 14.66], [5.958, 9.742, 9.048], [0.581, 4.847, 13.956], [13.367, 8.37, 12.615], [9.336, 2.927, 13.205], [9.254, 0.527, 12.136], [7.738, 7.825, 10.88], [10.197, 6.985, 12.517], [7.619, 0.153, 11.102], [10.78, 8.383, 13.679], [5.894, 9.013, 9.73], [9.126, 5.239, 10.914], [10.564, 9.269, 10.794], [8.423, 6.689, 12.143], [6.919, 9.406, 11.46], [7.414, 5.216, 12.798], [10.006, -0.525, 13.591], [-0.208, 0.039, 14.099], [7.7, 8.441, 13.694], [5.173, 9.112, 13.042], [4.69, 6.305, 11.909], [10.469, 8.373, 11.185], [6.464, 5.445, 12.851]], "held_atoms": [0, 1, 2, 3, 4, 5, 6, 7, 8, 9, 10, 11, 12, 13, 14, 15, 16, 17, 18, 19, 20, 21, 22, 23, 24, 25, 26, 27, 28, 29, 30, 31, 32, 33, 34, 35, 36, 37, 38, 39, 40, 41, 42, 43, 44, 45, 46, 47, 48], "kicked_atoms": [99, 89], "direction_of_the_kick": [0, 0, 1], "moves_of_over_0.2_Å_by_the_end_of_the_trial_at_5.227_eV": {"O 50": [0.06, -0.17, 0.14], "Zn 57": [0.2, 0.09, -0.07], "O 63": [0.12, -0.24, -0.2], "Ga 64": [0.17, -0.15, 0.35], "Ga 72": [-0.11, -0.06, 0.39], "O 73": [0.0, -0.19, 0.16], "Ga 76": [0.0, -0.18, 0.09], "O 79": [0.35, -0.34, 0.32], "H 80": [0.05, -0.19, 0.14], "O 81": [-0.15, -0.2, 0.14], "O 83": [-0.35, -0.28, 0.14], "O 86": [0.19, 0.14, 0.02], "Cl 89": [-4.16, 1.57, 3.95], "Cl 90": [0.62, 0.2, 0.18], "H 92": [-0.35, -0.3, 0.15], "H 94": [-0.05, -0.31, 0.1], "Zn 95": [-0.02, 0.0, -0.55], "O 97": [0.1, -0.07, -0.28], "Zn 99": [-0.58, 1.16, 3.9], "O 101": [-0.08, -0.27, 0.08], "O 105": [0.04, 0.15, 0.21], "O 106": [1.71, -0.53, 3.97], "H 107": [1.43, -0.58, 2.71], "Cl 108": [0.29, 0.36, -0.21], "H 109": [0.04, 0.24, 0.05], "Cl 110": [0.05, 0.14, 0.27], "H 111": [0.06, 0.01, 0.21], "H 112": [0.05, 0.21, 0.12]}}, "run_times": ["r²SCAN relaxation in VASP (113 atoms): 906 s on 32 vCPUs (AMD EPYC).", "single point in VASP (r²SCAN), 8 runs (109 to 113 atoms): 209 to 999 s each on 32 vCPUs (AMD EPYC, Intel Xeon).", "single points of a free atom or molecule in VASP, in several spin states (r²SCAN), 5 runs (2 to 4 atoms): 63 to 173 s each on 16 vCPUs (AMD EPYC, Intel Xeon).", "a leg of a r²SCAN trajectory in VASP, 11 runs (113 atoms): 395 to 4,780 s each on 32 vCPUs (AMD EPYC, Intel Xeon).", "single points in VASP (r²SCAN, r²SCAN+rVV10, PBEsol, RPBE), 2 runs (111 to 113 atoms): 294 to 1,729 s each on 32 vCPUs (AMD EPYC).", "single points of a free atom or molecule in VASP, in several spin states (r²SCAN, r²SCAN+rVV10, PBEsol, RPBE) (2 atoms): 71 s on 16 vCPUs (AMD EPYC).", "r²SCAN single point in VASP, with Bader's charges by critic2 (113 atoms): 218 s on 32 vCPUs (AMD EPYC).", "single points in VASP (r²SCAN, HSE06), 2 runs (111 to 113 atoms): 895 to 2,980 s each on 32 vCPUs (AMD EPYC).", "single points of a free atom or molecule in VASP, in several spin states (r²SCAN, HSE06) (2 atoms): 84 s on 16 vCPUs (Intel Xeon)."]}